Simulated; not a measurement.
{"formula": "Cs2Mg3MoF12", "space_group": "C2/m", "property": "magnetic ground state among collinear orders", "method": {"name": "r²SCAN+U (U = 2.7 eV on Mo)", "program": "dft", "known_error": "On oxides and halides with a U in our tests, it told rightly whether a magnet has a net moment or is an antiferromagnet in 158 of 184, missed measured ordered moments by 0.3 μB on average, and gave an order to 10 of 11 that really have none. Its competing phases and elements may have used any of our builds. Put on one zero, their energies agreed within 0.13 meV per atom in nine of ten, but about one magnetic run in fifty ended in another state."}, "notes": ["The moments are spins alone, and a site's is that within a sphere whose radius is about 0.4 of its atom's shortest bond. That holds only a third to three quarters of a 4d or 5d ion's spin.", "A label such as F1 counts that element's sites, in the structure's order.", "The gap in r²SCAN+U may be too narrow, but a U on Mo or W can also open a gap in a crystal that is really a metal.", "With a U, an order of the d orbitals can distort a crystal far more than it really does."], "caution": "Some of these results are doubtful; see the notes after them.", "values": {"magnetic_order": "ferromagnetic", "kind_of_order_is_decided_in_this_method": false, "net_moment_μB_per_formula_unit": 2.0, "magnetisation_T": 0.082, "site_moments_μB": {"Mo": 1.1, "F1": 0.04}}, "structure": {"cell": {"a": 12.708, "b": 7.293, "c": 7.489, "beta": 124.67}, "sites": [["Cs", "4i", 0.3921, 0, 0.6843], ["Mg", "2a", 0, 0, 0], ["Mg", "4e", 0.25, 0.25, 0], ["Mo", "2c", 0, 0, 0.5], ["F", "4i", 0.0747, 0, 0.3266], ["F", "4i", 0.3128, 0, 0.0578], ["F", "8j", 0.1188, 0.1933, 0.0471], ["F", "8j", 0.1253, 0.1908, 0.671]], "relaxed_in": "r²SCAN+U (U = 2.7 eV on Mo)", "starting_structure": "a calculated one from the Alexandria database"}, "ground_state": {"method": "r²SCAN+U", "program": "dft", "energy_above_hull_meV_per_atom": 36}, "notes_on_the_results": {"notes": ["The crystal's relaxation began in space group R-3m with 18 atoms in the primitive cell, and didn't keep that symmetry.", "The magnetic order is undecided, since the lowest states are too close to rank with confidence. One of them has opposed spins and no net moment, and the values are for another. The spins lie 7.3 Å or more apart and hardly couple, so they would be paramagnetic at all but the lowest temperatures.", "This is the lowest state found from seven collinear starts. With the full k-points, and relaxed only where that promised a gain, the best other state, in which the share of Mo–Mo pairs that are opposed is none at 7.29 Å, all at 7.33 Å, none at 7.46 Å and all at 7.49 Å, lies within 0.1 meV per Mo of it.", "The electrons with a U may settle in several states, and this is the lowest that a search found in this cell. The orbitals with a U have less symmetry than the starting structure, and the atoms were free to follow. A run that starts from free atoms' orbitals, with high parallel spins, ends instead in a metal. That lies 26 meV per atom above the lowest state that a search of the orbitals finds, with both on a starting guess that a learned potential had relaxed and DFT hadn't."]}}